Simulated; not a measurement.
{"formula": "EuCdGeSe4", "space_group": "Ama2", "property": "the band gap in the modified Becke–Johnson potential, a semilocal stand-in for a hybrid", "method": {"name": "the mBJ potential, starting from the crystal as relaxed in r²SCAN+rVV10", "program": "VASP 6.6.1", "in_general": "Tran and Blaha's potential (2009) is made for gaps. It is self-consistent on the ground state's structure and magnetic order, without spin–orbit coupling. In our tests against measured gaps, it erred by 0.2 eV without bias for 29 common s–p semiconductors, where r²SCAN was 0.55 too low. mBJ averaged 0.7 too low for wide-gap insulators, 0.4 for empty d shells and 1.3 for copper(I). Open d shells can be far off. VASP gives the potential and its levels, and our own scripts find the band edges."}, "structure": {"cell": {"a": 10.652, "b": 10.514, "c": 6.694}, "sites": [["Eu", "4a", 0, 0, 0], ["Cd", "4b", 0.25, 0.1705, 0.4407], ["Ge", "4b", 0.25, 0.282, 0.9879], ["Se", "4b", 0.25, 0.0869, 0.8042], ["Se", "4b", 0.25, 0.4388, 0.74], ["Se", "8c", 0.0714, 0.2711, 0.2011]], "relaxed_in": "r²SCAN+rVV10", "starting_structure": "a measured one from the Crystallography Open Database"}, "values": {"band_gap_in_mBJ_in_eV": null, "excess_of_the_least_direct_gap_over_the_band_gap_in_mBJ_in_eV": null}, "notes_on_the_results": {"notes": ["Band gap in mBJ, by VASP, on the structure and in the magnetic order that r²SCAN+rVV10 gave: not settled, since the electrons did not reach self-consistency. VASP's last run ended with a residual of 49.6 in the density, where under 0.02 is needed."]}, "run_times": {"this_calculation": ["VASP, mBJ ground state and band-edge search, including its r²SCAN start, with its SCF unconverged (28 atoms, 24 k-points, spin-polarised): 34 min on 60 vCPUs (AMD EPYC)."]}}